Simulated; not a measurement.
{"formula": "V2CSb", "space_group": "P6_3/mmc", "property": "optical response and colour of a metal", "method": {"name": "r²SCAN", "program": "dft", "known_error": "In our tests on 21 metals, its reflectance near 633 nm missed the measured one by 4 percentage points in the median, but by 19 to 28 in copper, TiN and AuAl₂, and in an earlier test by 38 in VN."}, "notes": ["The spectrum is that of independent particles, without local fields or spin–orbit coupling. The free electrons' damping isn't calculated, but taken as 0.1 eV. The transitions between bands are smeared by 0.1 eV, and their lifetimes, which would smooth peaks and dips, are left out.", "A reflectance is a flat surface's at normal incidence, and the colour is that of its mirror reflection in daylight. They and ε are means over polarisations. The film is free-standing and has that mean ε, and the sunlight is AM1.5G. The sphere is far smaller than the wavelength, and a value for a range is a mean over photon energy.", "These are the figures of the magnetic order that is given, and can change much with that order. The plasma energy and colour can be far off if the moments are false.", "The lowest plasmon is taken as the first energy at which ε₁ rises through zero with an ε₂ under 2, or under 5 if that zero is sharp. The strongest peak of energy loss can lie far higher. Over 8 eV ε₁ often grazes zero, so the plasmon can be many eV wide, and another zero could have counted. Its energy hasn't been tested against measurement.", "The remaining notes are on the crystal's structure and ground state.", "r²SCAN can give a metal moments that are too large, or that the real one lacks, and can choose the wrong order."], "structure": {"cell": {"a": 3.166, "c": 12.564}, "sites": [["V", "4f", "1/3", "2/3", 0.5775], ["C", "2a", 0, 0, 0], ["Sb", "2c", "1/3", "2/3", 0.25]], "relaxed_in": "r²SCAN", "starting_structure": "a calculated one from the Open Quantum Materials Database"}, "values": {"unscreened_plasma_energy_of_free_electrons_eV": 3.5, "least_unscreened_plasma_energy_over_polarisations_eV": 3.16, "polarisation_of_plasmon_and_onset": "across c", "lowest_plasmon_eV": 17.92, "interband_onset_eV": null, "reflectance_percent": {"450 nm": 47, "550 nm": 53, "633 nm": 57, "650 nm": 57}, "permittivity_at_633_nm": {"ε1": -4.5, "ε2": 19}, "interband_ε2": {"0.5 eV": 88, "0.75 eV": 54, "1 eV": 50, "1.25 eV": 42, "1.5 eV": 32, "2 eV": 18, "3 eV": 13, "5 eV": 14}, "plasmonic_quality_−ε1/ε2_at_633_nm": 0.24, "colour_CIELAB": {"L*": 78, "a*": 1, "b*": 7, "C*": 7}, "sunlight_absorbed_by_an_opaque_piece_percent": 40, "daylight_through_a_10_nm_film_percent": 28, "width_of_hyperbolic_range_eV": 0.0, "absorption_of_a_small_sphere_in_water_um2_per_um3": {"400 to 700 nm": 16, "700 to 1350 nm": 4.3}, "mean_interband_ε2_from_800_to_2500_nm": 50}, "ground_state": {"method": "r²SCAN", "program": "dft", "energy_above_hull_meV_per_atom": 124, "magnetic_order": "antiferromagnetic"}, "notes_on_the_results": {"notes": ["The free electrons' plasma energy is 3.50 eV (3.7 across c and 3.2 along c). The plasmon is given for light polarised across c, where the crystal conducts best. That polarisation's ε₁ first rises through zero at 2.04 eV, but with an ε₂ of 15 that is too damped to count as a plasmon. The lowest zero that is sharp, or has little loss, is the plasmon at 17.92 eV.", "Up to 8 eV, the mean ε₂ of the transitions between bands has a local peak of 16 at 4.0 eV. For light polarised across c, the ε₂ of the transitions between bands is already over 1 at 0.3 eV, the lowest energy that is looked at, so no onset is given. A clear window, in which it stays under 1 just above the plasmon, is looked for only where the plasmon lies under 5 eV.", "At 633 nm, by axis, ε is −1.3 + 16i across c and −11 + 24i along c. Depending on the polarisation, it reflects 52% across c and 66% along c, a contrast of 15 points by the unrounded values.", "The absorption of a small sphere of it in water has no strong, clear peak between 0.5 and 5 eV, but rises to 38 μm² per μm³ by 5 eV. The sphere's plasmon needs ε₁ near −3.5 and a small ε₂.", "From 2.05 eV to 3.03 eV, ε₁ is negative for one polarisation and positive for another, and that is the widest of several such stretches. But to count as hyperbolic it has to be larger in size than ε₂ in both, and no such range is 0.05 eV wide. Within that stretch it comes nearest at 2.81 eV, where ε is 6.0 + 14i across c and −3.6 + 8.1i along c."]}, "run_times": {"this_property": ["r²SCAN single point with independent-particle optics (8 atoms, 1,024 k-points, 101 bands, k·p interpolation between the k-points, spin-polarised): 3.8 min on 4 vCPUs (Intel Xeon)."]}}